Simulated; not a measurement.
{"formula": "LiSrC3O3N3", "space_group": "C2/c", "property": "band gap under pressure", "method": {"name": "r²SCAN, from cells of slightly less and more volume with the shape and atoms relaxed, at 0 K", "program": "dft", "known_error": "In our tests of r²SCAN on nine mostly stiff crystals without moments, the gap's dE/d ln V was on average 1.0 eV from the measured one and its dE/dP 7 meV per GPa, though a soft crystal's error per GPa can be many times that."}, "notes": ["The remaining notes are on the crystal's structure and ground state.", "The gap in r²SCAN is typically 20 to 30% too narrow, by our tests."], "values": {"gap_slope_with_pressure_meV_per_GPa": -28.8, "gap_slope_with_log_volume_eV": 1.68, "least_direct_gap_slope_with_log_volume_eV": 1.92, "hydrostatic_bulk_modulus_GPa": 58.2}, "structure": {"cell": {"a": 11.679, "b": 6.806, "c": 12.407, "beta": 102.87}, "sites": [["Li", "8f", 0.1471, 0.132, 0.0729], ["Sr", "8f", 0.1691, 0.1026, 0.3439], ["C", "8f", 0.0203, 0.2126, 0.6273], ["C", "8f", 0.0786, 0.4669, 0.1518], ["C", "8f", 0.1162, 0.4617, 0.9148], ["O", "8f", 0.042, 0.0277, 0.6392], ["O", "8f", 0.164, 0.3435, 0.1784], ["O", "8f", 0.2221, 0.4758, 0.4471], ["N", "8f", 0.0324, 0.4012, 0.381], ["N", "8f", 0.093, 0.2659, 0.915], ["N", "8f", 0.1082, 0.3414, 0.6582]], "relaxed_in": "r²SCAN", "starting_structure": "a measured one from the Crystallography Open Database"}, "ground_state": {"method": "r²SCAN", "program": "dft", "energy_above_hull_meV_per_atom": 0, "band_gap_eV": 4.73, "magnetic_order": "none"}, "notes_on_the_results": {"notes": ["With 2% less and more volume (steps of 0.02 in ln V), and the shape and atoms relaxed, the pressure changes by +1.22 and −1.10 GPa, which is a bulk modulus of 58.2 GPa. Each 1% of volume changes a by 0.19%, b by 0.18% and c by 0.65%, and the angles too.", "The r²SCAN gap changes by −35 meV when squeezed and by +32 meV when stretched, so dE/d ln V is 1.68 eV and dE/dP is −28.8 meV per GPa.", "The least direct gap changes by −40 meV when squeezed and by +37 meV when stretched, so its dE/d ln V is 1.92 eV and its dE/dP is −32.9 meV per GPa."]}, "run_times": {"this_property": ["r²SCAN relaxation in a fixed cell, 7 runs (44 atoms, 96 k-points): from 27 s (2 steps) to 2.7 min (7 steps) on 16 vCPUs (AMD EPYC), summing to 6.5 min.", "r²SCAN single point with band energies, 3 runs (44 atoms, 24 k-points): from 17 s (bands at 36 k-points) to 21 s (bands at 46 k-points) on 16 vCPUs (AMD EPYC), summing to 56 s.", "Together these used 2.0 vCPU-hours."]}}